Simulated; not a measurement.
{"formula": "Fe3Ni12Ga", "space_group": "P4/mmm", "property": "orbital make-up of the electronic states", "method": {"name": "r²SCAN, with Löwdin's projections of the states", "program": "our DFT code", "known_error": "In our tests on 61 crystals, our DFT code and VASP agreed within 0.05 eV on a centre and 1 point on a share nine times in ten, but another choice of orbitals often changes a share by 10 to 60% of itself, and typically moves a centre by 0.1 eV, or by 0.3 for an early metal's d and 0.7 for a metal's p."}, "notes": ["Our DFT code projects the states on free atoms' orbitals, made orthogonal by Löwdin's method, and our own script averages over energy, so counts and shares are approximate.", "A shell's centre is the mean energy of the middle 80% of its filled states, over all its element's atoms, and its marks are the means around their 10% and 90% points. Its count includes its share of the bonds, so a formally empty shell has one too.", "Energies are from the Fermi level, and states are counted down to −12 eV, or −17 for Ga 4s and Ga 4p. A shell may have gaps between its marks, so its centre is a mean and needn't be a level. Weight in a distant band can pull a mark far out, and the centre too.", "Densities of states are of both spins, and are converged to about 5%, except beside narrow peaks and in dips. Those at the Fermi level are averaged over about 0.1 eV, so beside a steep edge they take in its tail.", "The rest of the states lies in shells that aren't named, such as most elements' outer s, or in no orbital, as between the atoms. Most metals' empty p shells aren't projected on, so their neighbours' counts and shares take in part of that weight.", "The remaining notes are on the crystal's structure and ground state.", "r²SCAN can give a metal moments that are too large, or that the real one lacks, and can choose the wrong order."], "values": {"filled_shells": {"Fe 3d": {"electrons_per_atom": 6.6, "centre_eV": -3.78, "lower_mark_eV": -5.5, "upper_mark_eV": -1.4}, "Ni 3d": {"electrons_per_atom": 8.8, "centre_eV": -2.38, "lower_mark_eV": -4.3, "upper_mark_eV": -1.0}, "Ga 4s": {"electrons_per_atom": 1.3, "centre_eV": -7.64, "lower_mark_eV": -10.1, "upper_mark_eV": -2.5}, "Ga 4p": {"electrons_per_atom": 2.6, "centre_eV": -4.43, "lower_mark_eV": -7.5, "upper_mark_eV": -1.6}}, "states_at_the_fermi_level_per_eV_per_atom": 0.53, "mean_states_per_eV_per_atom_in_ranges_from_the_fermi_level": {"−1.5 to 0 eV": 1.32, "−0.3 to 0 eV": 0.46, "0 to 0.3 eV": 0.63, "0 to 1.5 eV": 0.84}, "shares_at_the_fermi_level_percent": {"Ni 3d": 77, "Fe 3d": 7, "Ga 4p": 2, "Ga 4s": 1, "the rest": 14}, "states_at_the_fermi_level_per_eV_per_atom_of_its_element": {"Fe 3d": 0.2, "Ni 3d": 0.54, "Ga 4s": 0.053, "Ga 4p": 0.18}}, "structure": {"cell": {"a": 3.521, "c": 14.065}, "sites": [["Fe", "1a", 0, 0, 0], ["Fe", "2g", 0, 0, 0.2499], ["Ni", "1c", 0.5, 0.5, 0], ["Ni", "1d", 0.5, 0.5, 0.5], ["Ni", "2h", 0.5, 0.5, 0.2488], ["Ni", "4i", 0, 0.5, 0.1245], ["Ni", "4i", 0, 0.5, 0.3722], ["Ga", "1b", 0, 0, 0.5]], "relaxed_in": "r²SCAN", "starting_structure": "a calculated one from the Alexandria database"}, "ground_state": {"method": "r²SCAN", "program": "our DFT code", "energy_above_hull_meV_per_atom": 0, "magnetic_order": "ferromagnetic"}, "notes_on_the_results": {"notes": ["Within 1.5 eV of the Fermi level the density of states, per eV and atom and averaged over about 0.1 eV, is highest (3.21) at the lower end of that range. Within 1.5 eV of the Fermi level it is lowest (0.41) at the upper end of that range."]}, "run_times": {"this_property": ["Our DFT code, r²SCAN single point with density of states (16 atoms, 300 k-points, 1,805-point k-mesh for the density of states, spin-polarised): 63 s on 16 vCPUs (AMD EPYC)."]}}